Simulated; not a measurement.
{"series": "Rh(acac)(CO)2* (acac is acetylacetonate, C5H7O2), on the clean faces of conductors", "what_changes": "the face", "about": "These values are gathered from the members' own records, and the series may have further members that aren't given here. A pair of members is compared in the methods that have both. The methods disagree on it if two put it in opposite orders, each by more than any stated margin, and it's otherwise too close to tell if one is within that margin. Signs are counted likewise. A percentage is null where the mean size is within the margin. Agreement between methods doesn't show that they're right.", "quantities": [{"quantity": "the energy of Rh(acac)(CO)2(g) → Rh(acac)(CO)2*, in eV", "methods_and_checks": ["Plane-wave PAW DFT. rev-vdW-DF2 made the structures and vibrations, from starts that learned potentials proposed, and r²SCAN+rVV10, optB88-vdW and RPBE are single points on those structures. optB88-vdW is close kin to rev-vdW-DF2, so their agreement shows little, and RPBE has no dispersion, so it binds large fragments too weakly. A star marks what is adsorbed. Each fragment is alone in its cell on a clean face, where a film that grows is crowded and rough. Energies are electronic, with no zero-point energy unless they say so. Against 9 binding energies of H, O and small molecules on Ru, Rh and Ir, derived from measurements, the mean absolute error was 0.33 eV (29% of the mean size) in rev-vdW-DF2, 0.49 (43%) in r²SCAN+rVV10, 0.33 (29%) in optB88-vdW and 0.29 (25%) in RPBE. In rev-vdW-DF2, all of them were too strong. RPBE's error is mostly that of NH₃ and two alkanes, which it binds too weakly or not at all. In rev-vdW-DF2, 7 differences between them of over 0.2 eV (0.61 on average) were 25% off, and 100% had the right sign. So rev-vdW-DF2 missed our pass mark (0.2 eV and 25%, with differences under 50% off and 85% right in sign). Trends between faces are barely tested. No measured case had a halogen, a precursor or a large ligand, or was on Mo or a compound. In all 26 whole reactions that were checked against tabulated enthalpies (of metal halides, carbonyls and RuO₄), all four methods put the way from the gaseous precursor to the film too far uphill, by a mean 1.6 to 1.9 eV a molecule (47% to 57% of the mean size). Their spread doesn't show this error, and how it's shared among the steps is unknown."], "members": [{"member": "MnP-type RhSi(011)", "rev-vdW-DF2": -2.92, "r²SCAN+rVV10": -3.29, "optB88-vdW": -2.93, "RPBE": -0.91}, {"member": "Rh(100)", "rev-vdW-DF2": -4.09, "r²SCAN+rVV10": -4.88, "optB88-vdW": -4.0, "RPBE": -1.32}, {"member": "Rh(111)", "rev-vdW-DF2": -3.27, "r²SCAN+rVV10": -3.95, "optB88-vdW": -3.27, "RPBE": -0.67}, {"member": "Rh(211)", "note": "In DFT 1 of its 4 starts didn't stay whole, and the lowest of those became Rh(CO)2* + acac*, so this minimum may be a high and short-lived one, whose energy is no guide to how strongly the face binds it.", "rev-vdW-DF2": -4.12, "r²SCAN+rVV10": -4.77, "optB88-vdW": -4.07, "RPBE": -1.68}, {"member": "RhAl(110)", "rev-vdW-DF2": -2.77, "r²SCAN+rVV10": -3.21, "optB88-vdW": -2.69, "RPBE": -0.36}], "agreement": {"margin": 0.05, "all methods but RPBE": {"on_each_member's_sign": {"agree": 5, "disagree": 0}, "on_each_pair's_order": {"agree": 9, "disagree": 1}}, "all methods": {"on_each_member's_sign": {"agree": 5, "disagree": 0}, "on_each_pair's_order": {"agree": 8, "disagree": 2}}, "r²SCAN+rVV10 against rev-vdW-DF2": {"on_each_member's_sign": {"agree": 5, "disagree": 0}, "on_each_pair's_order": {"agree": 9, "disagree": 0, "too_close_to_tell": 1}, "mean_difference": -0.586, "mean_absolute_difference_as_percent_of_the_mean_size": 17.1, "mean_absolute_difference_in_changes_between_members_as_percent_of_their_mean_size": 27.9}, "optB88-vdW against rev-vdW-DF2": {"on_each_member's_sign": {"agree": 5, "disagree": 0}, "on_each_pair's_order": {"agree": 9, "disagree": 0, "too_close_to_tell": 1}, "mean_difference": 0.042, "mean_absolute_difference_as_percent_of_the_mean_size": 1.3, "mean_absolute_difference_in_changes_between_members_as_percent_of_their_mean_size": 7.2}, "RPBE against rev-vdW-DF2": {"on_each_member's_sign": {"agree": 5, "disagree": 0}, "on_each_pair's_order": {"agree": 8, "disagree": 1, "too_close_to_tell": 1}, "mean_difference": 2.45, "mean_absolute_difference_as_percent_of_the_mean_size": 71.2, "mean_absolute_difference_in_changes_between_members_as_percent_of_their_mean_size": 44.2}}}]}